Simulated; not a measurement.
{"formula": "V6ZnAl5", "space_group": "Immm", "property": "altermagnetism and spin splitting", "method": {"name": "r²SCAN", "program": "dft", "known_error": "Its classing of a given order agreed with a second analysis for all 137 antiferromagnets in our tests, so it is as sure as the calculated order and structure."}, "notes": ["In the calculated order, spins are opposed in all of the V2–V2 pairs at 2.68 Å and in all of the V1–V2 pairs at 2.71 Å. An element's sites are numbered as they come in the structure. The real crystal's pattern can be another.", "The remaining notes are on the crystal's structure and ground state.", "r²SCAN can give a metal moments that are too large, or that the real one lacks, and can choose the wrong order.", "r²SCAN's large moments on V made several metals' volumes over 5% too large in our tests."], "values": {"is_altermagnet": false, "largest_spin_moment_within_a_sphere_μB": 1.76}, "structure": {"cell": {"a": 4.102, "b": 8.071, "c": 10.557}, "sites": [["V", "4g", 0, 0.2595, 0], ["V", "8l", 0, 0.2458, 0.332], ["Zn", "2b", 0, 0.5, 0.5], ["Al", "2c", 0.5, 0.5, 0], ["Al", "4i", 0, 0, 0.1581], ["Al", "4j", 0.5, 0, 0.3287]], "relaxed_in": "r²SCAN", "starting_structure": "a calculated one from the Alexandria database"}, "ground_state": {"method": "r²SCAN", "program": "dft", "energy_above_hull_meV_per_atom": 10, "magnetic_order": "antiferromagnetic"}, "notes_on_the_results": {"notes": ["It isn't an altermagnet, since an inversion takes one spin's atoms to the other's, which makes the two spins' bands the same at every k-point. None of the orders that were searched is one."]}}